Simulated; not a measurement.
{"material": "amorphous Si₀.₆Nb₀.₄O₂.₂ on 4H-SiC", "family": "amorphous insulators on GaN and silicon carbide", "design": {"channel": "4H-SiC", "host": "Si", "guest": "Nb", "share": 0.4, "nitrogen": 0}, "what": "band alignment of amorphous Si₀.₆Nb₀.₄O₂.₂ on 4H-SiC(0001)", "method": "The line-up is the mean of 10 stacks in r²SCAN, and the insulator's edges are the median of 6 vibrating cells in dielectric-dependent PBE0. All were quenched with the learned potential PET-MAD. The channel's edges are HSE06's, with spin–orbit coupling. The code is our DFT code, but for the channel's lattice and spin–orbit shift and the permittivity, which are VASP's. The interfaces are abrupt, with no interlayer. A stack has a gap if r²SCAN gives it over 0.3 eV at its one k-point. The others are averaged in, and the barriers are unsound if they are the majority. The optical permittivity is from r²SCAN in VASP.", "check_against_measurements": {"summary": "Barriers for holes were compared with 18 photoemission values from three groups, mostly of simple oxides on GaN. A change of insulator within one group's values was 0.63 eV off, against 1.03 eV for predicting no change, but among the metal oxides alone it was hardly better than predicting no change. Barriers for electrons failed the same check (1.6 eV off, no better than no change), and oxynitrides, the interface's own dipole and the other properties are unchecked.", "properties": {"barrier for holes": {"bar": "missed, with an error in a change of 0.63 eV, where 0.5 was allowed and predicting no change gives 1.03", "least_change_taken_as_resolved": "0.65 eV"}}, "failed": {"barrier for electrons": "an error in a change of 1.63 eV, against a bar of 0.50 and 1.60 for predicting no change"}}, "known_limit": "Against 12 measured cases on GaN and SiC, ten of this method's conduction edges were within about 0.8 eV, as often high as low. MgO's was about 3 eV too low, and that of an oxide of Al and Ti 1.5 eV too high. So a change in the barrier for electrons between insulators was no better than predicting none.", "caveats": ["By our own rule, a cell is partly crystallised if its cations' strongest Bragg peak is over half a perfect crystal's. Glassy ones have 0.15 to 0.4 of it, and some lie between.", "The hybrid's gaps of these glasses can miss those of real films by about 2 eV either way. Silica's is 9.9 eV against a measured 8.9 (Afanas'ev and Stesmans, 2000), and MgO's barriers on GaN are 2.3 eV for holes and 0.1 for electrons, against a measured 1.2 and 2.8 (Supardan and colleagues, 2019)."], "against_photoemission": "This very pair wasn't compared. In the check's SiO₂ on 4H-SiC, the insulator's conduction edge over the channel's valence edge is 0.13 eV above one group's measured value, and the barrier for holes is 0.88 eV above one group's measured value. This design may miss by another amount.", "percent_of_stacks_with_a_gap": 100.0, "channel_gap_ev": 3.137, "values": {"electron_barrier_ev": 0.593, "hole_barrier_ev": 2.936, "insulator_gap_ev": 6.666, "density_g_cm3": 2.787, "optical_permittivity": 2.722}, "standard_errors_of_sampling": {"electron_barrier_ev": 0.175, "hole_barrier_ev": 0.195, "insulator_gap_ev": 0.127, "density_g_cm3": 0.035, "optical_permittivity": 0.027}, "partly_crystallised_but_counted_with_the_rest": {"stacks": "0 of 10", "cells_of_the_glass": "0 of 6"}, "definitions": "The barrier for holes is the channel's valence edge less the insulator's, and that for electrons is the insulator's conduction edge less the channel's. By our own rule, the glass's valence edge passes over one filled level for every 20 anions, which in oxides usually puts it 0.2 to 0.7 eV under the highest, and with nitrogen can put it further. Its conduction edge passes over up to as many empty levels that are spread over fewer than ten atoms.", "run_times": ["r²SCAN and HSE06 on the channel's crystal in our DFT code (8 atoms): 8 s on 16 vCPUs (Intel Xeon).", "melt, quench and vibrations of the glass with PET-MAD, 6 runs (112 atoms): 2,250 to 2,415 s each on 4 vCPUs (AMD EPYC).", "r²SCAN relaxation of the glass in our DFT code, 6 runs (112 atoms): 151 to 645 s each on 16 vCPUs (AMD EPYC, Intel Xeon).", "levels of the glass in our DFT code, once with HSE06 and twice with dielectric-dependent PBE0, 6 runs (112 atoms): 336 to 1,456 s each on 16 vCPUs (AMD EPYC, Intel Xeon).", "melt and quench of the insulator on the channel with PET-MAD, 10 runs (276 atoms): 1,371 to 2,962 s each on 16 vCPUs (AMD EPYC).", "r²SCAN relaxation of the stack in our DFT code, 10 runs (372 atoms): 212 to 426 s each on 16 vCPUs (Intel Xeon)."]}